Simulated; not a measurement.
{"formula": "BaBiAlO4", "space_group": "P2_1/m", "property": "infrared spectrum", "method": {"name": "r²SCAN, from the harmonic vibrations at Γ and the Born charges", "program": "dft", "known_error": "In our tests of r²SCAN on 200 measured infrared and Raman lines of 41 crystals, half of the frequencies were within 1.6% and nine in ten within 7%, soft ones worst, but no intensity was compared with a measurement."}, "notes": ["By symmetry, the optical modes are 13Ag + 8Bg, seen in Raman spectra alone; and 7Au + 11Bu, seen in infrared spectra alone.", "Only a few kinds of bond are examined in naming a mode's motion, so it may also stretch others.", "The lines are at their harmonic, transverse frequencies. Stability away from Γ wasn't calculated. Intensities are areas, averaged over directions and for a mole of the formula as it's written. A relative one has the largest as 100, and is null where symmetry forbids the line. Brackets give the direction of the field that is absorbed. Only the main shares of the kinetic energy are given.", "The values leave out spin–orbit coupling.", "The remaining notes are on the crystal's structure and ground state.", "With spin–orbit coupling a gap in r²SCAN is usually too narrow, so it needn't be nearer the real one than the gap without."], "values": {"infrared_active_lines": 18, "strongest_line_cm-1": 679, "its_intensity_km_per_mol": 884, "total_intensity_km_per_mol": 4303, "highest_polar_longitudinal_frequency_cm-1": 827, "lines": [{"frequency_cm-1": 46, "symmetry": "Bg", "relative_intensity": null, "raman_active": true, "kinetic_energy": "Bi 76%"}, {"frequency_cm-1": 50, "symmetry": "Au (∥ b)", "relative_intensity": 3, "raman_active": false, "kinetic_energy": "Ba 57%, Bi 25%, O 17%"}, {"frequency_cm-1": 76, "symmetry": "Ag", "relative_intensity": null, "raman_active": true, "kinetic_energy": "Bi 74%, Ba 17%"}, {"frequency_cm-1": 77, "symmetry": "Bg", "relative_intensity": null, "raman_active": true, "kinetic_energy": "Ba 84%"}, {"frequency_cm-1": 88, "symmetry": "Ag", "relative_intensity": null, "raman_active": true, "kinetic_energy": "Ba 76%, Bi 21%"}, {"frequency_cm-1": 92, "symmetry": "Ag", "relative_intensity": null, "raman_active": true, "kinetic_energy": "Bi 64%, Ba 25%"}, {"frequency_cm-1": 92, "symmetry": "Bu (⊥ b)", "relative_intensity": 2, "raman_active": false, "kinetic_energy": "Ba 61%, Bi 35%"}, {"frequency_cm-1": 124, "symmetry": "Ag", "relative_intensity": null, "raman_active": true, "kinetic_energy": "Ba 60%, O 25%"}, {"frequency_cm-1": 127, "symmetry": "Au (∥ b)", "relative_intensity": 25, "raman_active": false, "kinetic_energy": "O 87%"}, {"frequency_cm-1": 144, "symmetry": "Bu (⊥ b)", "relative_intensity": 39, "raman_active": false, "kinetic_energy": "O 68%, Al 17%"}, {"frequency_cm-1": 146, "symmetry": "Bu (⊥ b)", "relative_intensity": 9, "raman_active": false, "kinetic_energy": "Ba 66%, Bi 29%"}, {"frequency_cm-1": 156, "symmetry": "Bg", "relative_intensity": null, "raman_active": true, "kinetic_energy": "O 81%", "motion": "turns AlO₄ groups"}, {"frequency_cm-1": 159, "symmetry": "Au (∥ b)", "relative_intensity": 8, "raman_active": false, "kinetic_energy": "O 77%, Bi 17%"}, {"frequency_cm-1": 164, "symmetry": "Ag", "relative_intensity": null, "raman_active": true, "kinetic_energy": "O 71%"}, {"frequency_cm-1": 192, "symmetry": "Bg", "relative_intensity": null, "raman_active": true, "kinetic_energy": "O 79%, Al 19%"}, {"frequency_cm-1": 220, "symmetry": "Ag", "relative_intensity": null, "raman_active": true, "kinetic_energy": "O 57%, Al 27%", "motion": "shifts AlO₄ groups"}, {"frequency_cm-1": 225, "symmetry": "Bu (⊥ b)", "relative_intensity": 29, "raman_active": false, "kinetic_energy": "O 61%, Al 21%, Bi 16%", "motion": "shifts AlO₄ groups"}, {"frequency_cm-1": 229, "symmetry": "Au (∥ b)", "relative_intensity": 0, "raman_active": false, "kinetic_energy": "O 93%", "motion": "bends AlO₄ groups"}, {"frequency_cm-1": 240, "symmetry": "Bg", "relative_intensity": null, "raman_active": true, "kinetic_energy": "O 93%"}, {"frequency_cm-1": 313, "symmetry": "Ag", "relative_intensity": null, "raman_active": true, "kinetic_energy": "O 63%, Al 34%"}, {"frequency_cm-1": 314, "symmetry": "Bu (⊥ b)", "relative_intensity": 4, "raman_active": false, "kinetic_energy": "O 68%, Al 23%"}, {"frequency_cm-1": 349, "symmetry": "Au (∥ b)", "relative_intensity": 24, "raman_active": false, "kinetic_energy": "O 71%, Al 28%", "motion": "bends AlO₄ groups"}, {"frequency_cm-1": 353, "symmetry": "Bu (⊥ b)", "relative_intensity": 10, "raman_active": false, "kinetic_energy": "O 79%, Al 20%", "motion": "bends AlO₄ groups"}, {"frequency_cm-1": 367, "symmetry": "Ag", "relative_intensity": null, "raman_active": true, "kinetic_energy": "O 79%, Al 18%", "motion": "bends AlO₄ groups"}, {"frequency_cm-1": 408, "symmetry": "Bg", "relative_intensity": null, "raman_active": true, "kinetic_energy": "O 88%", "motion": "bends AlO₄ groups"}, {"frequency_cm-1": 420, "symmetry": "Au (∥ b)", "relative_intensity": 28, "raman_active": false, "kinetic_energy": "O 82%", "motion": "stretches Bi–O"}, {"frequency_cm-1": 450, "symmetry": "Bg", "relative_intensity": null, "raman_active": true, "kinetic_energy": "O 80%", "motion": "stretches Bi–O"}, {"frequency_cm-1": 483, "symmetry": "Ag", "relative_intensity": null, "raman_active": true, "kinetic_energy": "O 89%", "motion": "bends AlO₄ groups"}, {"frequency_cm-1": 494, "symmetry": "Bu (⊥ b)", "relative_intensity": 55, "raman_active": false, "kinetic_energy": "O 84%", "motion": "bends AlO₄ groups"}, {"frequency_cm-1": 541, "symmetry": "Bu (⊥ b)", "relative_intensity": 28, "raman_active": false, "kinetic_energy": "O 84%", "motion": "bends AlO₄ groups"}, {"frequency_cm-1": 551, "symmetry": "Ag", "relative_intensity": null, "raman_active": true, "kinetic_energy": "O 88%", "motion": "bends AlO₄ groups"}, {"frequency_cm-1": 677, "symmetry": "Bg", "relative_intensity": null, "raman_active": true, "kinetic_energy": "O 57%, Al 43%", "motion": "stretches Al–O antisymmetrically"}, {"frequency_cm-1": 679, "symmetry": "Au (∥ b)", "relative_intensity": 100, "raman_active": false, "kinetic_energy": "O 58%, Al 42%", "motion": "stretches Al–O antisymmetrically"}, {"frequency_cm-1": 683, "symmetry": "Ag", "relative_intensity": null, "raman_active": true, "kinetic_energy": "O 89%", "motion": "stretches Al–O"}, {"frequency_cm-1": 697, "symmetry": "Bu (⊥ b)", "relative_intensity": 25, "raman_active": false, "kinetic_energy": "O 91%", "motion": "stretches Al–O"}, {"frequency_cm-1": 713, "symmetry": "Bu (⊥ b)", "relative_intensity": 21, "raman_active": false, "kinetic_energy": "O 70%, Al 30%", "motion": "stretches Al–O antisymmetrically"}, {"frequency_cm-1": 714, "symmetry": "Ag", "relative_intensity": null, "raman_active": true, "kinetic_energy": "O 65%, Al 35%", "motion": "stretches Al–O antisymmetrically"}, {"frequency_cm-1": 760, "symmetry": "Ag", "relative_intensity": null, "raman_active": true, "kinetic_energy": "O 59%, Al 41%", "motion": "stretches Al–O antisymmetrically"}, {"frequency_cm-1": 770, "symmetry": "Bu (⊥ b)", "relative_intensity": 75, "raman_active": false, "kinetic_energy": "O 58%, Al 42%", "motion": "stretches Al–O antisymmetrically"}]}, "structure": {"cell": {"a": 6.284, "b": 5.793, "c": 7.434, "beta": 114.85}, "sites": [["Ba", "2e", 0.2033, 0.25, 0.4664], ["Bi", "2e", 0.3012, 0.25, 0.0318], ["Al", "2e", 0.7785, 0.25, 0.799], ["O", "2e", 0.952, 0.25, 0.6673], ["O", "2e", 0.9771, 0.25, 0.0538], ["O", "4f", 0.4129, 0.5097, 0.2548]], "relaxed_in": "r²SCAN", "starting_structure": "a calculated one from the Alexandria database"}, "ground_state": {"method": "r²SCAN", "program": "dft", "energy_above_hull_meV_per_atom": 86, "magnetic_order": "none"}, "notes_on_the_results": {"notes": ["The Born charges, as means over directions and each element's atoms, are 2.74 for Ba, 3.09 for Bi, 2.39 for Al and −2.06 for O. A line's dipole needn't follow from the mean Born charges, since their principal values run from 1.68 to 2.98 for Al and from −3.10 to −1.52 for O.", "The remaining notes are on the crystal's structure and ground state.", "Without spin–orbit coupling, a wide gap in r²SCAN of an oxide of Bi is typically within about 10% of the measured edge of absorption."]}, "run_times": {"this_property": ["r²SCAN DFPT Γ-point phonons, permittivity and Born charges with their ground state (14 atoms, 36 k-points, further k-points of its own for the field's response): 36 s on 16 vCPUs (Intel Xeon)."]}}